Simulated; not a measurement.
{"formula": "Rh3Sb", "space_group": "I4/mmm", "property": "magnetic ground state among collinear orders", "method": {"name": "r²SCAN", "program": "dft", "known_error": "On metals with no moment on V to Ni or in an f shell in our tests, it told rightly whether a magnet has a net moment or is an antiferromagnet in 4 of 7, gave moments to 7 of 18 that have no magnetic order, and made weak magnets' moments several times too large. Its competing phases and elements may have used any of our builds. Put on one zero, their energies agreed within 0.13 meV per atom in nine of ten, but about one magnetic run in fifty ended in another state."}, "notes": ["The moments are spins alone, and a site's is that within a sphere whose radius is about 0.4 of its atom's shortest bond.", "A label such as Rh1 counts that element's sites, in the structure's order.", "The values with spin–orbit coupling rest on a further run, with no atom moved and the spins started along c. All the others leave it out.", "The polarisation is averaged over about 0.1 eV.", "The magnetic orders were compared without spin–orbit coupling, which is strong on Rh, and can change which is lowest.", "r²SCAN can give a metal moments that are too large, or that the real one lacks, and can choose the wrong order."], "caution": "Some of these results are doubtful; see the notes after them.", "structure": {"cell": {"a": 4.027, "c": 7.509}, "sites": [["Rh", "2a", 0, 0, 0], ["Rh", "4d", 0, 0.5, 0.25], ["Sb", "2b", 0, 0, 0.5]], "relaxed_in": "r²SCAN", "starting_structure": "a calculated one from the Alexandria database"}, "values": {"magnetic_order": "ferromagnetic", "kind_of_order_is_decided_in_this_method": true, "net_moment_μB_per_formula_unit": 1.56, "magnetisation_T": 0.3, "site_moments_μB": {"Rh1": 0.76, "Rh2": 0.43}, "spin_polarisation_at_fermi_level_percent": 4, "with_spin_orbit": {"sizes_of_spin_moments_μB": {"Rh": {"from": 0.43, "to": 0.74}}, "net_spin_moment_μB_per_formula_unit": 1.54}, "without_it_on_the_same_k_points": {"sizes_of_spin_moments_μB": {"Rh": {"from": 0.43, "to": 0.75}}, "net_spin_moment_μB_per_formula_unit": 1.56}, "list_of_orders": [{"order": "parallel spins", "energy_meV_per_magnetic_atom": 0}, {"order": "spins opposed in 1/4 of the Rh1–Rh2 pairs at 2.75 Å and half of the Rh1–Rh1 pairs at 4.03 Å (0.2 μB on Rh)", "energy_meV_per_magnetic_atom": 20}, {"order": "spins opposed in half of the Rh1–Rh1 pairs at 4.03 Å (0.2 μB on only 1/3 of the Rh)", "energy_meV_per_magnetic_atom": 20}]}, "ground_state": {"method": "r²SCAN", "program": "dft", "energy_above_hull_meV_per_atom": 59}, "notes_on_the_results": {"notes": ["By their coarse meshes of k-points, the list's energies can be several meV off.", "Another structure of this formula, one from the Materials Project in space group Pm-3m, lies 50 meV per atom below the crystal.", "This is the lowest state found from 11 collinear starts. The list's distances and energies, per Rh, are from rougher runs with fewer k-points, on the structure relaxed from parallel spins. With the two compared states relaxed and with the full k-points, the best other state (spins opposed in half of the Rh1–Rh1 pairs at 4.03 Å) lies 19.5 meV per Rh higher. The list leaves out further states, from +21 up."]}}